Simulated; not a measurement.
{"formula": "RuSi2", "space_group": "Cmce", "property": "lattice thermal conductivity", "of": {"temperature_K": 300}, "method": {"name": "the phonons' Boltzmann equation with three-phonon, four-phonon and isotope scattering, and wave-like tunnelling between branches, on forces from r²SCAN", "program": "The DFT code, phono3py 4.13 and FourPhonon 1.3, with our own scripts for the force constants", "known_error": "In our test of r²SCAN near 300 K on 44 crystals that are bonded in three dimensions, it lay typically 13% above single crystals' measured values and 50% above polycrystals', and one in ten was off by a factor of 2."}, "notes": ["The conductivity is a mean over directions, for the perfect lattice as it is at 0 K, whether or not that survives to this temperature.", "The force constants were fitted to the forces in 58 randomly displaced supercells, with Born charges found by perturbation theory with r²SCAN.", "The strongest bonds set the cubic forces' share, which says little of a loosely held atom.", "The carriers' medians are weighted by the heat that each mode carries, and that of the free path needn't be the product of the other two. These medians follow whichever modes still carry the heat, so more scattering can raise them.", "Branches are counted from the lowest at each wavevector.", "The phonons' mesh has 250 wavevectors, and a listed mode's share of the heat is that of all its equivalent wavevectors together. The modes nearest Γ also stand for the longer waves that the mesh misses, so their shares, and those of the lowest frequencies, depend on the mesh.", "Tunnelling between branches is in the conductivity, and is left out of the shares of the heat and of the medians.", "An element's sites are numbered in the order in which the structure lists them.", "Wavevectors q are in the reciprocal axes of the conventional cell.", "The remaining notes are on the crystal's structure and ground state.", "In an intermetallic compound, boride, carbide or silicide of a transition metal, the gap in r²SCAN can be too wide as well as too narrow."], "structure": {"cell": {"a": 10.136, "b": 8.071, "c": 8.172}, "sites": [["Ru", "8d", 0.2148, 0, 0], ["Ru", "8f", 0, 0.1887, 0.1829], ["Si", "16g", 0.1269, 0.0508, 0.7248], ["Si", "16g", 0.1277, 0.2227, 0.4441]], "relaxed_in": "r²SCAN", "starting_structure": "a calculated one from the Materials Project"}, "values": {"conductivity_W_per_m_K": 20, "conductivity_by_axis_W_per_m_K": {"a": 21, "b": 20, "c": 19}, "isotopically_pure_conductivity_W_per_m_K": 21, "conductivity_in_100_nm_grains_W_per_m_K": 11, "conductivity_by_axis_within_one_100_nm_grain_W_per_m_K": {"a": 13, "b": 11, "c": 10}, "frequency_below_which_heat_is_carried_in_100_nm_grains_cm-1": {"50%": 125, "90%": 293}, "percent_of_heat_by_the_lowest_three_branches_in_100_nm_grains": 51, "lattice_thermal_diffusivity_mm2_per_s": 8.0, "isochoric_heat_capacity_MJ_per_m3_K": 2.48, "heat_carriers": {"median_free_path_nm": 65, "median_speed_km_per_s": 4.1, "median_lifetime_ps": 15, "percent_of_heat_capacity_that_carries_half_the_heat": 1.3}, "frequency_below_which_heat_is_carried_cm-1": {"50%": 98, "90%": 223}, "percent_of_heat_by_frequency_cm-1": {"0 to 50": 17, "50 to 100": 36, "100 to 150": 24, "150 to 200": 10, "200 to 250": 5, "250 to 300": 3, "300 to 350": 4, "over 350": 1}, "percent_of_heat_by_branch": {"1": 22, "2": 22, "3": 25, "4": 4, "5": 4, "6": 1, "7 to 72": 22}, "modes_that_carry_the_most_heat": [{"branch": 3, "at": "q = (1/5, 1/5, 1/5)", "equivalent_wavevectors": 8, "frequency_cm-1": 98, "speed_km_per_s": 6.7, "lifetime_ps": 20, "percent_of_heat": 2.6}, {"branch": 3, "at": "q = (0, 0, 1/5)", "equivalent_wavevectors": 2, "frequency_cm-1": 62, "speed_km_per_s": 7.3, "lifetime_ps": 46, "percent_of_heat": 2.5}, {"branch": 3, "at": "q = (1/5, 0, 0)", "equivalent_wavevectors": 2, "frequency_cm-1": 46, "speed_km_per_s": 6.8, "lifetime_ps": 70, "percent_of_heat": 2.4}, {"branch": 3, "at": "q = (0, 1/5, 1/5)", "equivalent_wavevectors": 4, "frequency_cm-1": 86, "speed_km_per_s": 6.9, "lifetime_ps": 30, "percent_of_heat": 2.4}, {"branch": 3, "at": "q = (0, 1/5, 0)", "equivalent_wavevectors": 2, "frequency_cm-1": 63, "speed_km_per_s": 7.5, "lifetime_ps": 41, "percent_of_heat": 2.3}, {"branch": 3, "at": "q = (1/5, 1/5, 0)", "equivalent_wavevectors": 4, "frequency_cm-1": 81, "speed_km_per_s": 7.3, "lifetime_ps": 26, "percent_of_heat": 2.2}, {"branch": 2, "at": "q = (1/5, 0, 0)", "equivalent_wavevectors": 2, "frequency_cm-1": 31, "speed_km_per_s": 4.6, "lifetime_ps": 130, "percent_of_heat": 2.1}, {"branch": 3, "at": "q = (1/5, 0, 1/5)", "equivalent_wavevectors": 4, "frequency_cm-1": 78, "speed_km_per_s": 7.1, "lifetime_ps": 25, "percent_of_heat": 2.0}], "heat_capacity_weighted_anharmonic_linewidth_percent_of_frequency": 0.38, "cubic_forces_at_classical_thermal_displacements_percent_of_harmonic": 12, "four_phonon_percent_of_heat_carrying_phonons_scattering": 2, "tunnelling_percent_of_conductivity": 2}, "ground_state": {"method": "r²SCAN", "program": "dft", "energy_above_hull_meV_per_atom": 0, "magnetic_order": "none"}, "notes_on_the_results": {"notes": ["The conductivity would be 2% higher without four-phonon scattering, and unchanged in the relaxation-time approximation.", "Our own correction for the longest sound waves, which phono3py's mesh samples poorly, gives 13% of the conductivity.", "The grains' walls are taken to scatter every phonon. The conductivity in grains includes 0.48 W/(m K) of tunnelling, which was calculated again with the walls' scattering added to the modes' widths. The values by axis within one grain include tunnelling.", "By the fitted force constants, the lowest optical mode at Γ is 144 cm⁻¹, with 77% of its kinetic energy on Ru (61% on Ru2 and 15% on Ru1) and 23% on Si (15% on Si2); and the lowest mode of the waves that double the cell, at q = (0, 0, 1/2), is 84 cm⁻¹, moving the atoms mostly along b, with 69% of its kinetic energy on Ru (35% on Ru1 and 33% on Ru2) and 31% on Si (16% on Si2 and 15% on Si1). A mode can be low because its atoms are heavy, so these shares needn't show which atom is held most loosely.", "A separate calculation of its harmonic spectrum, by frozen waves, found no imaginary mode at its own wavevectors."]}, "run_times": {"this_property": ["Drawing of randomly displaced supercells: 2 s on 4 vCPUs (AMD EPYC).", "r²SCAN single point, 22 runs: from 28 s (72 atoms, 2×2×2 k-mesh) to 2.3 min (120 atoms, 2×2×2 k-mesh) on 4 vCPUs, summing to 26 min.", "r²SCAN single point, 7 runs: from 3 s (96 atoms, 6 k-points) to 4 s (120 atoms, 12 k-points) on one H100 GPU, summing to 22 s.", "r²SCAN single point, 33 runs: from 13 s (72 atoms, 2×2×2 k-mesh) to 40 s (120 atoms, 12 k-points) on 16 vCPUs, summing to 13 min.", "r²SCAN DFPT permittivity and Born charges with their ground state (24 atoms, 128 k-points, further k-points of its own for the field's response): 6 s on one H100 GPU.", "phono3py and FourPhonon, phonon Boltzmann transport with three-phonon scattering and randomly sampled four-phonon processes, after a fit of force constants to given forces (24 atoms, 250 three-phonon q-points): 5.0 min on 16 vCPUs (Intel Xeon).", "Together these used 6.6 vCPU-hours and 28 s of an H100."]}}